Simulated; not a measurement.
{"material": "amorphous Si₉₃Zr₇ oxynitride with 20% N", "nominal_atomic_percent": {"N": 12.9, "O": 51.61, "Si": 33.0, "Zr": 2.48}, "how_its_cells_were_made": "The learned potential PET-MAD-S 1.6 cooled 6 melts of about 99 atoms (starting temperature 4200 to 4500 K) at 92 to 99 K/ps, with its pressure corrected to DFT's, to 45% of their starting temperature, and then to 300 K in a few ps. VASP, in r²SCAN+rVV10 without spin, then relaxed each glass's atoms and volume at 0 K. Springs kept the hot anions from pairing. So fast a quench leaves more disorder than a real glass has, and the composition may really crystallise or unmix.", "cell": "Number 4 of 6. One cell's values scatter about the glass's.", "atoms_in_the_cell": {"N": 14, "O": 53, "Si": 34, "Zr": 3}, "structure": {"method": "A learned potential's quench, last relaxed in r²SCAN+rVV10 by our DFT code.", "cubic_cell_side_angstrom": 11.127, "positions_angstrom": {"N": [[2.24, 9.1, 3.99], [0.76, 5.43, 1.77], [7.92, 8.52, 0.01], [9.29, 9.64, 2.08], [9.98, 3.82, 1.61], [5.22, 0.39, 5.58], [7.65, 0.04, 3.99], [5.15, 8.87, 9.74], [6.1, 7.16, 1.32], [6.27, 6.27, 8.4], [10.95, 8.17, 3.43], [0.67, 0.19, 3.37], [9.12, 6.76, 1.72], [1.46, 6.72, 8.19]], "O": [[1.63, 6.74, 10.8], [0.05, 4.39, 8.08], [2.21, 7.99, 1.77], [5.15, 2.86, 4.46], [4.45, 9.5, 2.07], [1.62, 2.21, 8.67], [3.88, 2.0, 6.69], [8.53, 8.55, 6.49], [5.45, 5.09, 3.16], [9.37, 1.13, 2.09], [2.47, 4.44, 9.23], [4.67, 7.54, 7.17], [10.94, 0.43, 8.89], [2.37, 11.13, 9.63], [7.66, 5.7, 10.76], [8.82, 5.43, 8.47], [2.61, 8.84, 9.32], [1.36, 2.75, 2.43], [6.28, 9.13, 5.31], [7.4, 2.69, 1.84], [10.31, 10.43, 5.94], [0.93, 8.38, 5.98], [9.13, 2.93, 3.96], [9.13, 10.87, 10.66], [6.92, 6.65, 5.75], [6.89, 3.78, 9.08], [4.95, 1.59, 1.53], [8.18, 7.98, 3.93], [8.64, 1.82, 9.09], [2.53, 0.61, 1.54], [4.38, 10.88, 10.9], [10.93, 9.12, 0.29], [2.2, 4.69, 6.58], [10.61, 8.75, 8.03], [3.55, 5.82, 1.38], [7.07, 0.01, 1.39], [0.48, 3.83, 4.83], [9.33, 4.2, 6.17], [4.99, 5.1, 5.9], [4.33, 10.76, 8.1], [3.1, 4.32, 4.2], [8.69, 10.57, 8.08], [3.39, 2.33, 10.72], [3.86, 6.59, 9.52], [4.24, 7.29, 3.38], [6.52, 1.7, 10.61], [2.91, 1.34, 4.18], [10.47, 6.45, 6.66], [6.2, 1.48, 8.01], [0.98, 3.27, 11.03], [1.54, 6.29, 4.55], [9.88, 5.44, 3.8], [1.67, 0.17, 7.0]], "Si": [[8.96, 2.67, 2.36], [7.7, 6.95, 0.68], [1.8, 4.76, 5.03], [2.15, 3.03, 9.94], [7.39, 5.31, 9.21], [4.92, 6.32, 2.22], [9.91, 5.09, 7.38], [7.51, 8.07, 5.37], [9.32, 9.44, 0.29], [3.74, 10.07, 9.49], [6.42, 10.66, 4.85], [1.38, 0.62, 8.53], [1.15, 7.82, 4.44], [2.4, 7.27, 9.49], [2.05, 6.43, 1.18], [0.32, 7.58, 7.31], [0.58, 3.73, 1.39], [5.06, 7.44, 8.82], [9.55, 9.62, 7.11], [7.06, 2.2, 9.17], [9.35, 8.07, 2.87], [8.37, 11.03, 2.53], [1.85, 1.28, 2.9], [1.56, 5.01, 8.02], [10.16, 5.48, 2.18], [4.92, 0.83, 7.26], [5.69, 6.31, 6.75], [9.38, 0.39, 9.2], [3.42, 8.59, 2.88], [9.99, 4.08, 4.7], [6.51, 1.56, 1.08], [3.75, 1.06, 0.54], [4.72, 4.42, 4.44], [4.22, 1.72, 5.1]], "Zr": [[1.04, 10.56, 5.3], [0.59, 9.62, 2.12], [5.89, 9.2, 0.5]]}}, "density": {"method": "The volume that VASP's r²SCAN+rVV10 gave after the learned potential's quench.", "known_error": "It was 4% from the measured density (root mean square) in 45 oxide glasses and dense films.", "g_per_cm3": 2.74}, "thermal_conductivity": {"method": "Calculated by the harmonic theory of Allen and Feldman, in r²SCAN+rVV10 without spin, by our plane-wave PAW DFT code. That relaxed the cell's atoms again at its volume, to 0.003 eV/Å, and found its force constants by perturbation theory, at 500 eV and Γ. They were interpolated to 4×4×4 wavevectors, with the long-ranged forces of the Born charges. A mode's diffusivity sums its couplings to the others by the heat flux, and we gave that sum's delta function a Gaussian's standard deviation of 1.5 meV, which is four spacings of the lower half of the modes. The modes have Bose–Einstein statistics, and the structure is frozen at every temperature. Anharmonicity, the long free paths of sound waves, any electrons' heat and a film's interfaces are left out.", "known_error": "It usually reads low, and it failed its check on films. For about 55 bulk oxide glasses at room temperature, it gave a median 0.8 of the measured value, and 0.65 to 1.1 for eight in ten. About a quarter of those were measured as diffusivities, which we multiplied by our own heat capacities. For 19 oxide and nitride films the median was 0.8 too, but that range was 0.5 to 1.6, and it predicted the changes between one laboratory's films no better than assuming none. In–Zn and In–Ga–Zn oxides read 0.45 to 0.75, and no oxide of Hf or Zr could be checked. Other temperatures are nearly unchecked, and the cold values can be much lower still, as Si₃N₄'s was at 100 K.", "at_300_k_w_per_m_k": 0.962, "along_x_y_and_z_at_300_k_w_per_m_k": [0.938, 0.939, 1.01], "by_temperature_w_per_m_k": {"100 K": 0.437, "150 K": 0.633, "200 K": 0.775, "250 K": 0.881, "300 K": 0.962, "400 K": 1.07, "500 K": 1.14, "600 K": 1.19}}, "dielectric_response": {"method": "Perturbation theory in r²SCAN+rVV10 by our DFT code, on a shifted 2×2×2 mesh, with the ions' part from the harmonic modes at Γ. One soft mode can dominate that part in a cell.", "known_error": "These weren't themselves checked against measurements. In 356 oxide cells both constants were a median 2% above those of a method in VASP, whose static constant erred by about 25% against measured oxides. That one was 1.6 to 1.8 times too high for five of nine films with much La or Zr, and only 0.4 to 0.6 of the four highest measured constants, those of Nb₂O₅, SrTa₂O₆, LaLuO₃ and a bismuth borate.", "electronic_dielectric_constant": 2.74, "static_dielectric_constant": 5.4, "mean_born_charges_e": {"N": -2.1, "O": -1.76, "Si": 3.26, "Zr": 3.91}}, "run_times": ["r²SCAN+rVV10 relaxation, perturbation theory with a field and Allen–Feldman sums in our DFT code (104 atoms): 358 s on 16 vCPUs (AMD EPYC)."]}